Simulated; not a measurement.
{"film": "amorphous SiO₂ of ordinary density, built by bond switching", "guest": "Ir", "charge": "0", "method": "Plane-wave PAW DFT in our DFT code, at Γ, in fixed periodic cells with one added atom of the guest. Many starts were proposed by a learned potential, and r²SCAN found every structure here, with a cutoff of 330 eV, coarse grids and a held total spin. Energies are single points at those structures, with a free spin and the program's search for lower electronic states, in r²SCAN, r²SCAN+rVV10 and PBEsol at 570 eV, and in HSE06 and DD-PBE0 at 510 eV. (The cutoffs are smooth, and the program's warnings quote their upper ends, 10% higher.) Another method may prefer another site, spin or path than r²SCAN's. DD-PBE0 is PBE0 with 1/ε∞ of exact exchange, here 0.47. A full shell with a wide gap was tested for a magnetic state only in r²SCAN. There is no spin–orbit coupling, and no thermal or zero-point term. A cell's highest filled and lowest empty Kohn–Sham levels are given where they lie at the guest, shifted for its images, which can put them outside the gap.", "cells": "The film is modelled by 5 periodic cells, with no surface, which were chosen from 12 for a low energy and a wide gap. Each was built from chosen groups, with no dangling bond, by Wooten, Winer and Weaire's bond switching on our own rough springs, at a chosen 2.2 g/cm³, so its chemistry is assumed, and a deposited film has more defects. The learned potential PET-MAD-S 1.6 then relaxed each, with or without a brief anneal, and kept whichever of 50 or more local disturbances lowered it, and r²SCAN+rVV10 relaxed it to zero stress. This record uses 2 of them.", "check_against_measurements": "This film and charge haven't been checked. In the method's main check, which it missed, singly charged ions' barriers in SiO₂ and As₂Se₃ were about a quarter too low. Six looser comparisons were from 56% too low to 31% too high, and four disputed or doubtful measurements were missed by factors of 2 to 9.", "known_errors": "Cells' barriers scatter by a median 21% of their mean. A missed chain leaves a barrier too high, and a missed site too low. Searched twice as hard from another seed, 11 barriers under 2.8 eV moved by a mean of 7% (37% at worst). Higher ones are usually too high: 11 moved by a mean of 12% (39% at worst), mostly downwards. The RPA, at r²SCAN's structures, differed from 113 full shells' barriers by a mean of 4%, and VASP's r²SCAN from 14 barriers by 1%. In cells four times as large, 9 barriers at charge +1 moved by a mean of 1.4%, and 3 other saddles weren't found again. Real films have rarer and deeper traps, and other defects, than a few small cells do.", "film_alone": {"atoms_in_a_cell": {"Si": 36, "O": 72}, "density_g_per_cm3": 2.27, "r²SCAN_permittivity_at_Γ_as_a_median_of_three_cells": {"static": 3.81, "optical": 2.13}, "gap_at_Γ_eV": {"r²SCAN": 6.45, "r²SCAN+rVV10": 6.32, "PBEsol": 5.72, "HSE06": 7.55, "DD-PBE0": 10.63}}, "definitions": "A cell's barrier is the highest top on the lowest chain of hops found that takes the guest from its lowest site to a site at least 10 Å away, and counts from the lowest site. The search, in r²SCAN, pulled the guest from the low sites in many directions, ran elastic bands between some of them, converged the saddles that mattered, and relaxed to both sides of each. The other methods were run only at the first site and r²SCAN's one or two highest tops, so they can miss their own highest. It's that atom's own barrier, with no field and no other defect. The charge is the whole cell's, and the barrier has no correction for its images. The film's strain energy is that of its atoms as they stand, with the guest taken away, over the untouched film. Its lasting change compares the last site with the first, each emptied and relaxed. Two of the film's atoms count as bonded up to 0.33 Å over their covalent radii's sum, unless both are Si, Ge, B or P and they share two or more N, O or C neighbours. A bond is listed as broken or made only if their distance also changes by over 0.5 Å, and a metal's contacts with metals, Si or Ge aren't listed.", "this_charge's_mean_energy_over_the_stablest_at_mid-gap_eV": {"r²SCAN": 0.0, "HSE06": 0.0}, "mean_barrier_eV": {"r²SCAN": 2.21, "r²SCAN+rVV10": 2.22, "PBEsol": 2.16, "HSE06": 2.13, "DD-PBE0": 2.13}, "methods_spread_percent_of_r²SCAN's": 4, "methods_agree_on_the_cells'_order": true, "rates": {"about": "log₁₀ of the rate a second of such a move, from each method's mean barrier, with an assumed prefactor of 10¹³ a second, no field, and the film and the charge unchanged. An error of 0.2 eV is 1.5 powers of ten at 400 °C.", "100 °C": {"r²SCAN": -16.8, "r²SCAN+rVV10": -17.0, "PBEsol": -16.2, "HSE06": -15.8, "DD-PBE0": -15.8, "r²SCAN's_slowest_and_fastest_cells": [-24.6, -9.2]}, "400 °C": {"r²SCAN": -3.5, "r²SCAN+rVV10": -3.6, "PBEsol": -3.2, "HSE06": -2.9, "DD-PBE0": -2.9, "r²SCAN's_slowest_and_fastest_cells": [-7.8, 0.7]}}, "by_cell": {"cell 1": {"search": "420 pulls and 19 bands met 185 sites and 42 converged saddles, in 14,238 force calls, of which the last 4,019 gained little or nothing.", "barrier_eV": {"r²SCAN": 1.65, "r²SCAN+rVV10": 1.62, "PBEsol": 1.56, "HSE06": 1.59, "DD-PBE0": 1.55}, "r²SCAN": {"lowest_site": {"film's_bonds_changed": {"broken": {"Si–O": 1}}, "neighbours_Å": "O 1.90, O 2.17, Si 2.22", "guest's_Bader_charge_e": -0.17, "cell's_moment_μB": 1.0, "guest's_Hirshfeld_moment_μB": 0.82, "highest_filled_level": {"over_the_film's_valence_edge_eV": 2.46, "share_on_the_guest": 0.66}, "lowest_empty_level": {"over_the_film's_valence_edge_eV": 3.88, "share_on_the_guest": 0.75}, "film's_strain_energy_eV": 5.64, "atoms_within_3.6_Å_of_the_guest_xyz": "O 1.09 -1.36 -0.74; O -0.40 1.81 1.12; Si -1.45 -1.47 0.82; O 2.11 1.11 1.82; Si 0.71 1.70 2.39; Si 2.01 -2.29 0.22; O -2.63 1.66 -0.21; O -2.95 -0.78 0.73; O -1.51 -2.83 -0.07; Si -1.82 2.64 0.77; O -1.19 -2.12 2.28; O 2.92 -1.36 1.20; Si -3.43 0.26 -0.42"}, "highest_top": {"distance_from_the_lowest_site_Å": 7.4, "film's_bonds_changed_since_then": {"made": {"Si–O": 1}}, "neighbours_Å": "O 2.02, Si 2.31, O 2.39, O 2.40", "guest's_Bader_charge_e": -0.09, "cell's_moment_μB": 1.0, "guest's_Hirshfeld_moment_μB": 0.89, "highest_filled_level": {"over_the_film's_valence_edge_eV": 2.95, "share_on_the_guest": 0.81}, "lowest_empty_level": {"over_the_film's_valence_edge_eV": 4.31, "share_on_the_guest": 0.81}, "film's_strain_energy_eV": 2.43, "atoms_within_3.6_Å_of_the_guest_xyz": "O 1.47 0.41 -1.32; Si 0.89 -1.25 -1.73; O -1.98 -1.30 0.29; O -0.65 -0.39 2.28; Si -1.90 -1.55 -1.36; O -0.52 -2.10 -2.00; Si -1.89 -1.42 1.91; O 1.88 -2.39 -1.10; O 1.52 0.96 2.70; Si 2.93 1.06 -1.01; O 2.83 1.59 0.50; O -2.47 -0.24 -2.14; Si 0.47 0.00 3.44"}, "hops": [{"top_eV": 0.87, "top_is": "the highest point of a pull or a band, as no saddle converged", "neighbours_at_the_top_Å": "O 1.89, Si 2.22, O 2.28", "next_site_eV": 0.4, "neighbours_there_Å": "O 1.89, O 2.13, Si 2.23", "guest_moves_Å": 1.9, "film's_largest_move_Å": 1.1, "lesser_sites_passed": 3}, {"top_eV": 1.11, "top_is": "the highest point of a pull or a band, as no saddle converged", "neighbours_at_the_top_Å": "O 1.89, O 2.17, Si 2.24, O 2.65", "next_site_eV": 0.13, "neighbours_there_Å": "O 1.94, O 2.09, Si 2.21", "guest_moves_Å": 2.9, "film's_largest_move_Å": 1.2, "lesser_sites_passed": 2}, {"top_eV": 1.29, "neighbours_at_the_top_Å": "O 2.08, O 2.12, O 2.28, Si 2.45", "next_site_eV": 0.07, "neighbours_there_Å": "O 1.91, O 2.12, Si 2.20", "guest_moves_Å": 3.8, "film's_largest_move_Å": 1.2, "lesser_sites_passed": 3}, {"top_eV": 1.65, "neighbours_at_the_top_Å": "O 2.02, Si 2.31, O 2.39, O 2.40", "next_site_eV": 0.46, "neighbours_there_Å": "O 1.91, O 2.17, Si 2.22", "guest_moves_Å": 1.0, "film's_largest_move_Å": 1.9, "lesser_sites_passed": 2}, {"top_eV": 1.32, "neighbours_at_the_top_Å": "O 1.88, Si 2.19", "next_site_eV": 0.49, "neighbours_there_Å": "O 1.91, O 2.10, Si 2.19, O 2.58", "guest_moves_Å": 1.8, "film's_largest_move_Å": 0.7}, {"top_eV": 1.2, "neighbours_at_the_top_Å": "O 1.92, O 2.01, Si 2.23, Si 2.35", "next_site_eV": 1.1, "neighbours_there_Å": "O 1.94, O 1.97, Si 2.25, Si 2.31, O 2.63", "guest_moves_Å": 1.8, "film's_largest_move_Å": 1.1, "lesser_sites_passed": 1}], "film's_bonds_changed_at_the_end": {"broken": {"Si–O": 2}, "made": {"Si–O": 1}}, "lasting_change_in_the_film_eV": 0.0}}, "cell 2": {"search": "5 paths that a learned potential proposed, 170 pulls (9 of them drawing together atoms of the film that had lost a bond) and 7 bands met 114 sites and 32 converged saddles, in 7,476 force calls, of which the last 3,743 gained little or nothing.", "barrier_eV": {"r²SCAN": 2.78, "r²SCAN+rVV10": 2.81, "PBEsol": 2.77, "HSE06": 2.67, "DD-PBE0": 2.72}, "r²SCAN": {"lowest_site": {"film's_bonds_changed": {"broken": {"Si–O": 1}}, "neighbours_Å": "O 1.89, O 2.06, Si 2.20", "guest's_Bader_charge_e": -0.15, "cell's_moment_μB": 1.0, "guest's_Hirshfeld_moment_μB": 0.82, "highest_filled_level": {"over_the_film's_valence_edge_eV": 2.73, "share_on_the_guest": 0.73}, "lowest_empty_level": {"over_the_film's_valence_edge_eV": 4.39, "share_on_the_guest": 0.75}, "film's_strain_energy_eV": 4.89, "atoms_within_3.6_Å_of_the_guest_xyz": "O -1.26 -1.29 -0.58; O 1.49 1.37 0.37; Si 1.43 -1.57 0.54; O -0.30 2.95 -0.79; O 2.89 -0.82 0.76; Si 1.26 2.83 -0.39; O 1.54 -2.66 -0.65; Si 2.87 0.75 1.09; Si -2.27 -1.43 -1.81; O 1.14 -2.52 1.84; O -1.57 2.88 1.47"}, "highest_top": {"distance_from_the_lowest_site_Å": 2.1, "film's_bonds_changed_since_then": {"made": {"Si–O": 1}}, "neighbours_Å": "O 2.19, Si 2.42, Si 2.44, O 2.55", "guest's_Bader_charge_e": -0.04, "cell's_moment_μB": 1.0, "guest's_Hirshfeld_moment_μB": 0.96, "highest_filled_level": {"over_the_film's_valence_edge_eV": 2.92, "share_on_the_guest": 0.87}, "lowest_empty_level": {"over_the_film's_valence_edge_eV": 4.34, "share_on_the_guest": 0.57}, "film's_strain_energy_eV": 1.83, "atoms_within_3.6_Å_of_the_guest_xyz": "O 2.02 0.68 0.48; Si 0.51 -1.65 -1.70; Si 2.06 0.47 -1.22; O 0.89 1.31 -2.00; O -0.98 -0.99 -2.29; O 0.43 -2.74 -0.45; O -1.96 -2.17 0.32; O 2.07 -1.03 -1.85; O -2.63 1.20 1.61; Si -0.98 -3.40 -0.09; O -2.23 2.71 -0.49"}, "hops": [{"top_eV": 0.96, "top_is": "the highest point of a pull or a band, as no saddle converged", "neighbours_at_the_top_Å": "O 1.95, Si 2.23, O 2.41", "next_site_eV": 0.43, "neighbours_there_Å": "O 1.93, O 2.14, Si 2.22", "guest_moves_Å": 1.4, "film's_largest_move_Å": 1.1}, {"top_eV": 2.78, "neighbours_at_the_top_Å": "O 2.19, Si 2.42, Si 2.44, O 2.55", "next_site_eV": 1.41, "neighbours_there_Å": "O 1.89, O 2.15, Si 2.22", "guest_moves_Å": 3.0, "film's_largest_move_Å": 1.2}, {"top_eV": 2.67, "neighbours_at_the_top_Å": "O 2.23, Si 2.31, O 2.36, O 2.43, O 2.46", "next_site_eV": 1.13, "neighbours_there_Å": "O 1.91, Si 2.20, O 2.31", "guest_moves_Å": 2.1, "film's_largest_move_Å": 1.3, "lesser_sites_passed": 2}, {"top_eV": 2.51, "neighbours_at_the_top_Å": "O 2.02, O 2.17", "next_site_eV": 1.72, "neighbours_there_Å": "O 1.95, O 2.17, Si 2.28", "guest_moves_Å": 3.3, "film's_largest_move_Å": 1.3, "lesser_sites_passed": 3}, {"top_eV": 2.73, "neighbours_at_the_top_Å": "Si 2.24, O 2.25, O 2.34, O 2.46", "next_site_eV": 1.29, "neighbours_there_Å": "O 1.94, Si 2.26, O 2.31", "guest_moves_Å": 1.7, "film's_largest_move_Å": 0.6}, {"top_eV": 2.34, "neighbours_at_the_top_Å": "O 2.04, O 2.22", "next_site_eV": 1.71, "neighbours_there_Å": "O 2.04, O 2.19, Si 2.38", "guest_moves_Å": 0.9, "film's_largest_move_Å": 1.0}], "film's_bonds_changed_at_the_end": {"made": {"Si–O": 1}}, "lasting_change_in_the_film_eV": 0.0}}}, "run_times": ["further relaxations at one charge, in r²SCAN at the searches' cutoff, in our DFT code, 2 runs (109 atoms): 137 to 139 s each on one H100.", "a stretch of the search for hops, in r²SCAN at the searches' cutoff, in our DFT code, 3 runs (109 atoms): 716 to 4,147 s each on one H100.", "bands that could complete a lower chain, in r²SCAN at the searches' cutoff, in our DFT code, 2 runs (109 atoms): 107 to 108 s each on one H100.", "single points in r²SCAN, with the search for lower states, in our DFT code, 7 runs (108 to 109 atoms): 77 to 671 s each on 8 vCPUs (AMD EPYC 9755, Intel Xeon 6975P-C).", "single points in r²SCAN, then r²SCAN+rVV10, then PBEsol, with the search for lower states, in our DFT code, 5 runs (109 atoms): 172 to 276 s each on 8 vCPUs (AMD EPYC 9755).", "single points in HSE06, then DD-PBE0, with the search for lower states, in our DFT code, 5 runs (109 atoms): 31 to 53 s each on one H100.", "relaxations of the film with the guest taken out, in r²SCAN at the searches' cutoff, in our DFT code, 2 runs (108 atoms): 174 to 206 s each on 4 vCPUs (AMD EPYC 9755).", "searches for saddles and their ends with a learned potential, and not DFT, 2 runs (109 atoms): 269 to 311 s each on one shared H100.", "saddles from proposed paths, in r²SCAN at the searches' cutoff, in our DFT code (109 atoms): 197 s on one H100.", "a stretch of the search for hops, in r²SCAN, in our DFT code, with no result as it stopped with an error: 1,053 s on one H100.", "a stretch of the search for hops, in r²SCAN at the searches' cutoff, in our DFT code (109 atoms): 8,181 s on 16 vCPUs (Intel Xeon Platinum 8488C)."]}